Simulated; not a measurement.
{"formula": "ZrS2", "space_group": "P-3m1", "property": "point defect", "of": {"defect": "Ta on Zr's site"}, "method": {"name": "r²SCAN+rVV10 supercell at one k-point, searched from several starting structures in PBEsol, corrected for its size, and set against HSE06's band edges, with the energies of the states that are stable or nearly so from a larger supercell of 108 atoms", "program": "VASP 6.6.1, with our DFT code for the band edges and the permittivity, and pydefect 0.10.1 for the correction", "known_error": "Twenty donors' levels were 0.15 eV from measured ones on average, but the seven deeper than 0.1 eV were 0.4 off and the worst 1.4; formation energies were 0.5 eV off for Schottky and Frenkel pairs, nearly all in halides, and a like calculation of neutral oxygen vacancies was 0.8 eV off; those tests had no larger supercell."}, "notes": ["Charges from +1 to −1 were calculated, in a supercell of 54 atoms whose images lie 11.0 Å apart. There, at one mean-value k-point, away from Γ, VASP relaxed seven defect structures with PBEsol, and then, with r²SCAN+rVV10, the best at each charge that the defect held. A relaxation stops, often at its first step in the second functional, once it is predicted to gain under 4 meV more in the first or 8 meV in the second, and that gain is counted. One that runs out of steps may have up to 50 meV left. The size correction (after Kumagai and Oba) uses a static permittivity of 6 to 43 by axis.", "Where Ta has a partly filled d or f shell, its levels are less sure, since r²SCAN misplaces such a shell.", "The remaining notes are on the crystal's structure and ground state.", "The gap in r²SCAN+rVV10 is typically 20 to 30% too narrow, by our tests."], "caution": "Some of these results are doubtful; see the notes after them.", "structure": {"cell": {"a": 3.674, "c": 5.862}, "sites": [["Zr", "1a", 0, 0, 0], ["S", "2d", "1/3", "2/3", 0.2461]], "relaxed_in": "r²SCAN+rVV10", "starting_structure": "a calculated one from the Materials Project"}, "values": {"host_band_gap_eV": 1.68, "stable_charges": [1, 0], "transition_levels": [{"charges": "+1/0", "above_valence_band_eV": 1.38, "below_conduction_band_eV": 0.3}], "formation_energy_with_fermi_level_at_valence_band_top_eV": {"+1": -0.83, "0": 0.54, "-1": 2.56}, "formation_energy_with_fermi_level_in_mid_gap_eV": 0.0, "growth_for_these_energies": {"favours_the_defect": "most", "chemical_potentials_from_elements_at_0_K_eV": {"Ta": -2.59, "Zr": -4.35}, "in_equilibrium_with": ["solid TaS₂ from the Materials Project"]}, "unpaired_electrons": {"+1": 0, "0": 1}, "capture_of_a_carrier": {"charge_before": 0, "captures": "hole", "zero_phonon_line_eV": 1.38, "relaxation_energy_eV": 0.19, "mean_phonon_energy_meV": null, "huang_rhys_factor": null, "classical_barrier_to_nonradiative_capture_eV": null, "emission_peak_if_radiative_eV": 1.18, "emission_width_at_300_K_eV": 0.24}}, "ground_state": {"method": "r²SCAN+rVV10", "program": "our DFT code", "energy_above_hull_meV_per_atom": 0, "magnetic_order": "none"}, "notes_on_the_results": {"notes": ["Aligned by the mean electrostatic potential, HSE06's valence-band top lies 0.31 eV below r²SCAN+rVV10's, and its conduction-band bottom 0.20 eV above r²SCAN+rVV10's, whose gap is 1.17 eV with the supercell's settings. Unless it is said below, a deep level stays put while those edges move, so its depth changes by that edge's shift.", "With r²SCAN+rVV10, VASP also relaxed the states that are stable or nearly so in a larger supercell, of 108 atoms whose images lie 14.0 Å apart, and corrected them likewise. That changed their energies by −0.08 eV at +1, −0.01 eV at 0 and +0.11 eV at 0 with the electron trapped. The results include those changes, while the structures, the relaxation that follows a capture and any other state's energy are the first cell's. Counting from the valence-band top, the first cell alone gave (+1/0) at 1.24 eV. A still larger cell might move (+1/0) by up to as much again, either way.", "No negative state was found to be stable in the gap (though the crossing (0/−1) lies only 0.35 eV inside the conduction band).", "At a charge of +1, it has 6 S at 2.47 Å, where Zr had 6 S at 2.57 Å. At a charge of 0, with one unpaired electron and 39% of the atoms' spin on one Ta, it has 6 S at 2.47 to 2.49 Å, where Zr had 6 S at 2.57 Å.", "At a charge of 0 the defect can capture a hole from the valence-band top, which frees 1.38 eV. The atoms then move, by 0.7 amu^½ Å in mass-weighted distance, and give 0.19 eV to phonons, so the emission peaks at 1.18 eV. Of that relaxation, 0.17 eV is the correction for the cell's size, mostly for the ions' polarisation beyond it. The motion and its forces are only those within the cell. They relax too little within the cell for the phonons' energy to be told from noise, but by a classical estimate the band is 0.24 eV wide at half its height at 300 K. As it came, that energy is 37 meV, for a Huang–Rhys factor of 5.2, which is only for information. The two states' parabolas cross 1.8 eV up, which is the classical barrier to capture without light. Any error in HSE06's gap passes into these energies. With so little relaxation the barrier can't be told from noise either. In our tests in GaN, this method's emission peaks were 0.15 to 0.9 eV too low.", "With the Fermi level less than 0.83 eV above the valence-band top its energy is below zero, so it would form until it had pushed the Fermi level back.", "At a charge of −1, where it isn't stable, the last carriers may be the band's own, which only so small a cell holds near the defect. Only the nearest neighbours are listed, so longer bonds may be left out."]}, "run_times": {"this_property": ["Our DFT code, r²SCAN single point, 2 runs (3 atoms): 5 s (144 k-points) and 6 s (700 k-points) on 4 vCPUs (AMD EPYC).", "Our DFT code, r²SCAN single point with band energies, 3 runs (3 atoms): from 3 s (144 k-points, bands at 41 k-points) to 6 s (144 k-points, bands at 127 k-points) on 4 vCPUs (AMD EPYC), summing to 13 s.", "Our DFT code, HSE06 single point with band energies (3 atoms, 288 k-points, bands at 3 k-points): 21 s on 16 vCPUs (AMD EPYC).", "Our DFT code, r²SCAN DFPT Γ-point phonons, permittivity and Born charges with their ground state (3 atoms, 288 k-points, 288-point k-mesh for the density and further k-points of its own for the field's response): 17 s on 4 vCPUs (AMD EPYC).", "pydefect, finite-size charge corrections, 16 runs: 2 to 4 s each on 4 vCPUs, summing to 37 s.", "Its runs, timed or not, include those on the perfect crystal, and any on an element, but not those behind its hull of competing phases."]}}